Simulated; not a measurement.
{"formula": "Sr2NI", "space_group": "R-3m", "property": "spin–orbit splittings at the band edges", "method": {"name": "r²SCAN with spin–orbit coupling", "program": "dft", "known_error": "In our tests on 11 semiconductors with no atom heavier than tellurium, r²SCAN's split-off energies were typically 5% under the measured ones (in Carrier and Wei, arXiv:cond-mat/0403409), while its gaps are usually too narrow, and its spin splittings have had only one test against measurement (Sakano et al., arXiv:1205.3005)."}, "notes": ["The bands, and so the gap, were made self-consistent with spin–orbit coupling, with no atom moved.", "The crystal has an inversion, which with time reversal keeps every level twofold, so no band's spins are split.", "Coordinates of k are in the reciprocal axes of the conventional cell.", "The remaining notes are on the crystal's structure and ground state.", "The gap in r²SCAN+rVV10 is typically 20 to 30% too narrow, by our tests."], "structure": {"cell": {"a": 3.994, "c": 23.087}, "sites": [["Sr", "6c", 0, 0, 0.2765], ["N", "3a", 0, 0, 0], ["I", "3b", 0, 0, 0.5]], "relaxed_in": "r²SCAN+rVV10", "starting_structure": "a measured one from the Crystallography Open Database"}, "values": {"r²SCAN_gap_without_the_coupling_eV": 2.23, "r²SCAN_gap_with_the_coupling_eV": 2.22, "valence_top_at": "zone-boundary point k = (0, 0.5, 1)", "conduction_bottom_at": "zone-boundary point k = (0, 0.5, 1)", "valence_spin_splitting_meV": 0, "valence_spin_splitting_coefficient_α_eV_Å": 0, "conduction_spin_splitting_meV": 0, "conduction_spin_splitting_coefficient_α_eV_Å": 0}, "ground_state": {"method": "r²SCAN+rVV10", "program": "dft", "energy_above_hull_meV_per_atom": 0, "magnetic_order": "none"}, "notes_on_the_results": {"notes": ["Without the coupling, neither edge is a threefold level that lies clear of the other bands, so no split-off energy is given."]}, "run_times": {"this_property": ["r²SCAN single point, 2 runs (4 atoms): 4 s (100 k-points) and 4 s (432 k-points) on 4 vCPUs (AMD EPYC).", "r²SCAN single point with band energies, 3 runs (4 atoms, 100 k-points): from 4 s (bands at 39 k-points) to 6 s (bands at 80 k-points) on 4 vCPUs (AMD EPYC), summing to 15 s.", "r²SCAN+SOC single point with band energies (4 atoms, 100 k-points, with a search for the band edges over many further k-points): 7 s on 16 vCPUs (AMD EPYC).", "Together these used 3.4 vCPU-minutes."]}}